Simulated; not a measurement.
{"series": "Ti in place of the oxide's cation, in a stack of monoclinic ZrO₂(010) between TiN(001) electrodes with 5.5 more O per nm², by its depth", "what_changes": "its depth", "about": "These values are gathered from the members' own records, and the series may have further members that aren't given here. A pair of members is compared in the methods that have both. The methods disagree on it if two put it in opposite orders, each by more than any stated margin, and it's otherwise too close to tell if one is within that margin. Signs are counted likewise. A percentage is null where the mean size is within the margin. Agreement between methods doesn't show that they're right.", "quantities": [{"quantity": "the formation energy at the electrode's Fermi level, with atoms from their elements, in eV", "methods_and_checks": ["Plane-wave PAW DFT, with waves that fade out about a cutoff of 510 eV and end at 561, a shifted 2×2×1 k-mesh and 0.2 eV of Gaussian smearing, extrapolated to none. The meta-GGA r²SCAN relaxed all the atoms, and so did the screened hybrid HSE06 for a defect that was put over 3.5 Å into the oxide. The other values, with the meta-GGA LAK's and the GGA PBEsol's, are single points on r²SCAN's structures. Each functional's last run had a search for lower electronic states, and a free spin unless a note says otherwise. A hybrid gives the oxide the widest gap of these, and is the least suited to the metal. Against 10 measured barriers for electrons, in stacks with stoichiometric interfaces, HSE06 was 1.34 eV off on average (42% of their size), mostly too low. That failed our check, as it did no better between like cases than predicting no change. Against 8 measured barriers for electrons, in stacks with oxidised interfaces, HSE06 was 0.80 eV off on average (25% of their size), mostly too low. That failed our check, as it did no better between like cases than predicting no change. A defect's shift of the barrier had the measured sign in 9 of 9 cases in HSE06, as a median over sites, though 7 of those medians were under 0.1 eV. No formation energy or size of a shift was checked. The cell is neutral, so any charge on the defect comes from the electrodes, whose Fermi level sets it. Every value is for this cell's 9.2 × 10¹³ defects per cm², with no correction to a lone defect. Inside the oxide that density favours smaller charges, lowers a positive defect's levels and raises a negative one's. No value has vibrations or temperature."], "members": [{"member": "3.1 Å from the electrode's outer plane at interface 1, in the monoclinic ZrO₂, where Zr130 had seven O", "note": "The barrier's shift is this form's, and not the defect's in general. In r²SCAN another form is 0.09 eV higher, and at this cell's density shifts it by −0.16 eV instead of −0.05.", "HSE06": 1.27, "LAK": 1.19, "r²SCAN": 1.31, "PBEsol": 1.32}, {"member": "10.7 Å from the electrode's outer plane at interface 1, in the monoclinic ZrO₂, where Zr202 had seven O", "note": "Its charge state is 0 in HSE06, LAK and r²SCAN.", "HSE06": 1.72, "LAK": 1.47, "r²SCAN": 1.68}], "agreement": {"margin": 0.05, "all methods": {"on_each_member's_sign": {"agree": 2, "disagree": 0}, "on_each_pair's_order": {"agree": 1, "disagree": 0}}, "LAK against HSE06": {"on_each_member's_sign": {"agree": 2, "disagree": 0}, "on_each_pair's_order": {"agree": 1, "disagree": 0}, "mean_difference": -0.165, "mean_absolute_difference_as_percent_of_the_mean_size": 11.0, "mean_absolute_difference_in_changes_between_members_as_percent_of_their_mean_size": 37.8}, "r²SCAN against HSE06": {"on_each_member's_sign": {"agree": 2, "disagree": 0}, "on_each_pair's_order": {"agree": 1, "disagree": 0}, "mean_difference": 0.0, "mean_absolute_difference_as_percent_of_the_mean_size": 2.7, "mean_absolute_difference_in_changes_between_members_as_percent_of_their_mean_size": 17.8}}}]}